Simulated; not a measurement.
{"formula": "CaSn(PO4)2", "space_group": "C2/m", "property": "spin–orbit splittings at the band edges", "method": {"name": "r²SCAN with spin–orbit coupling", "program": "dft", "known_error": "In our tests on 11 semiconductors with no atom heavier than tellurium, r²SCAN's split-off energies were typically 5% under the measured ones (in Carrier and Wei, arXiv:cond-mat/0403409), while its gaps are usually too narrow, and its spin splittings have had only one test against measurement (Sakano et al., arXiv:1205.3005)."}, "notes": ["The bands, and so the gap, were made self-consistent with spin–orbit coupling, with no atom moved.", "The crystal has an inversion, which with time reversal keeps every level twofold, so no band's spins are split.", "Coordinates of k are in the reciprocal axes of the conventional cell.", "The remaining notes are on the crystal's structure and ground state.", "The gap in r²SCAN is typically 20 to 30% too narrow, by our tests."], "structure": {"cell": {"a": 7.995, "b": 5.278, "c": 7.177, "beta": 91.45}, "sites": [["Ca", "2a", 0, 0, 0], ["Sn", "2c", 0, 0, 0.5], ["P", "4i", 0.3613, 0, 0.7274], ["O", "4i", 0.247, 0, 0.5527], ["O", "4i", 0.2791, 0, 0.9124], ["O", "8j", 0.0257, 0.2588, 0.2861]], "relaxed_in": "r²SCAN", "starting_structure": "a calculated one, made by putting other elements into a structure from the Materials Project or the Crystallography Open Database and relaxing it with the learned potential PET-OMat"}, "values": {"r²SCAN_gap_without_the_coupling_eV": 4.36, "r²SCAN_gap_with_the_coupling_eV": 4.36, "valence_top_at": "zone-boundary point k = (1, 0, 0)", "conduction_bottom_at": "Γ", "valence_spin_splitting_meV": 0, "valence_spin_splitting_coefficient_α_eV_Å": 0, "conduction_spin_splitting_meV": 0, "conduction_spin_splitting_coefficient_α_eV_Å": 0}, "ground_state": {"method": "r²SCAN", "program": "dft", "energy_above_hull_meV_per_atom": 2, "magnetic_order": "none"}, "notes_on_the_results": {"notes": ["Without the coupling, neither edge is a threefold level that lies clear of the other bands, so no split-off energy is given."]}, "run_times": {"this_property": ["r²SCAN+SOC single point with band energies (12 atoms, 60 k-points, with a search for the band edges over many further k-points): 13 s on 16 vCPUs (AMD EPYC)."]}}